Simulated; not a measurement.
{"material": "amorphous Ge₁₉Se₅₁S₃₀", "family": "infrared chalcogenide glasses", "design": {"base": "Se", "second": "Ge", "second_percent": 19, "third": "S", "third_percent": 30, "fourth": null, "fourth_percent": 0}, "nominal_atomic_percent": {"Ge": 19.0, "S": 30.0, "Se": 51.0}, "method": "A learned potential (a NEP) cooled 6 melts of about 100 atoms (starting temperature 1200 K) at 0.7 K/ps, under 0.3 GPa, and another, PET-MAD, annealed them. r²SCAN+rVV10 then relaxed each glass's atoms and volume at 0 K. The melts were cooled under a load, which was chosen to bring six trial glasses near their measured densities. So fast a quench leaves more disorder than a real glass has, and the composition may really crystallise or unmix. VASP then calculated the cells in r²SCAN+rVV10 at one k-point, without spin. A cell counts as relaxed if no force is over 0.15 eV/Å. A learned potential proposes how the ions follow a strain or a field, and directions in which it slides are pinned. That can leave one cell's modulus a fifth too high. The moduli are Voigt's averages, an upper bound. Neighbours are counted within 0.4 Å of the sum of their covalent radii but not across four-membered rings, and their means are over the atoms. The mean bond length averages each kind of bond's median. The formation energy is from the elements' crystals and molecules, whose runs had their own cutoff and k-meshes, with no correction. The electrons' responses are plain r²SCAN's. The spectrum is of independent electrons on a finer mesh, with the empty bands raised by HSE06's shift. Tauc's line is fitted where α is 100,000 to 400,000 per cm. The index is at 1550 nm, from that spectrum alone. The index leaves out the defects' absorption, below the Tauc gap or under 0.25 eV in r²SCAN. A nearly gapless cell's index can be a fifth from the others'.", "check_against_measurements": {"summary": "Against measurements on chalcogenide films and glasses, this method's mean error, and its root-mean-square error in a change, were: density 3% low and 4% (32 cases, and 1 with no value); Young's modulus 14% low and 20% (32 cases); index 7% high and 11% (18 cases); dielectric constant κ 4% high and 24% (8 cases, and 2 with no value); Tauc gap 22% low and 29% (27 cases). Over amorphous materials of all sorts, they were 1% high and 2% for 50 bond lengths, and 1% high and 13% for 53 coordination numbers. Between like materials the Tauc gap did no better than predicting no change. There were too few cases to judge dielectric constant κ. No formation energy or thermal conductivity was compared.", "properties": {"density": {"bar": "met", "least_change_taken_as_resolved": "10%"}, "Young's modulus": {"bar": "missed, with an error in a change of 20%, against a bar of 13% and 44% for predicting no change", "least_change_taken_as_resolved": "22%"}, "refractive index": {"bar": "missed, with an error in a change of 11%, against a bar of 3.5% and 22% for predicting no change", "least_change_taken_as_resolved": "13%"}, "mean bond length": {"bar": "missed, with an error in a change of 2.7% among films, against a bar of 2% and 22% for predicting no change", "least_change_taken_as_resolved": "4%"}, "mean coordination number": {"bar": "missed, with an error in a change of 13% (15% among films), against a bar of 10% and 69% for predicting no change", "least_change_taken_as_resolved": "17%"}}, "failed": {"Tauc gap, between like materials": "an error in a change of 29%, against a bar of 9% and 24% for predicting no change"}}, "remarks": ["Tauc's line is fitted to the cells' mean r²SCAN spectrum of independent electrons, raised by that much, where α is 100,000 to 400,000 cm⁻¹."], "density_g_per_cm3": {"mean": 3.592, "standard_error": 0.037, "cells": 5}, "youngs_modulus_gpa": {"mean": 12.404, "standard_error": 0.366, "cells": 4}, "refractive_index": {"mean": 2.35, "standard_error": 0.055, "cells": 3}, "static_dielectric_constant": {"mean": 6.68, "standard_error": 0.077, "cells": 2}, "tauc_gap_ev": {"mean": 1.899, "standard_error": 0.098, "cells": 3}, "mean_coordination": {"mean": 2.38, "standard_error": 0.0, "cells": 5}, "mean_bond_length_angstrom": {"mean": 2.299, "standard_error": 0.001, "cells": 5}, "formation_energy_ev_per_atom": {"mean": -0.099, "standard_error": 0.003, "cells": 5}, "reuss_lower_bound_on_youngs_modulus_gpa": 10.26, "neighbours": {"Ge": {"S": {"number": 1.832, "median_distance_angstrom": 2.243}, "Se": {"number": 2.168, "median_distance_angstrom": 2.381}}, "S": {"Ge": {"number": 1.16, "median_distance_angstrom": 2.243}, "S": {"number": 0.28, "median_distance_angstrom": 2.037}, "Se": {"number": 0.56, "median_distance_angstrom": 2.21}}, "Se": {"Ge": {"number": 0.808, "median_distance_angstrom": 2.381}, "S": {"number": 0.329, "median_distance_angstrom": 2.21}, "Se": {"number": 0.863, "median_distance_angstrom": 2.352}}}, "spectrum": {"note": "Near and below the gap it includes the defect states that so fast a quench leaves.", "photon_energy_ev": [0.9, 1.4, 1.9, 2.4, 2.9, 3.4, 3.9, 4.4, 4.9], "epsilon_2": [0.0, 0.0, 0.276, 1.178, 2.584, 4.232, 5.287, 5.281, 4.906]}, "notes_on_the_results": {"remarks": ["Cell 1 gave no response to a field. The electrons didn't reach self-consistency.", "Cell 1 gave no elastic constants. They came out unstable, which this method's noise can cause.", "Cell 2 gave no relaxation. The relaxation stalled.", "HSE06's highest filled and lowest empty levels at Γ, which may be a defect's, lie 1.82, 2.02, 2.27 eV apart in the cells. It puts the six levels on each side of the gap 0.66 eV further apart, on average, than r²SCAN does.", "The cells' own indices are 2.457, 2.305, 2.284, and those cells' mean density is 3.590 g/cm³."]}, "run_times": ["melt and quench on a learned NEP in LAMMPS, and an anneal on PET-MAD-S 1.6, 6 runs (100 atoms): 1,187 to 1,352 s each on 4 vCPUs (AMD EPYC).", "r²SCAN+rVV10 relaxation in VASP, 6 runs (100 atoms): 394 to 5,416 s each on 16 vCPUs (AMD EPYC, Intel Xeon).", "r²SCAN response to a field in VASP, with no result: 3,189 s on 16 vCPUs (Intel Xeon).", "r²SCAN+rVV10 elastic constants in VASP, with no result: 811 s on 16 vCPUs (Intel Xeon).", "HSE06 levels in VASP, 3 runs (100 atoms): 159 to 307 s each on 16 vCPUs (AMD EPYC).", "r²SCAN optical spectrum in VASP, 3 runs (100 atoms): 421 to 759 s each on 16 vCPUs (AMD EPYC, Intel Xeon).", "r²SCAN response to a field in VASP, 2 runs (100 atoms): 1,789 to 3,094 s each on 16 vCPUs (AMD EPYC).", "r²SCAN+rVV10 force constants in VASP, 2 runs (100 atoms): 752 to 780 s each on 16 vCPUs (Intel Xeon).", "r²SCAN+rVV10 elastic constants in VASP, 4 runs (100 atoms): 1,086 to 1,413 s each on 16 vCPUs (AMD EPYC, Intel Xeon)."]}